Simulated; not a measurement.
{"formula": "KNa2GaO3", "space_group": "Pnma", "property": "large polarons", "method": {"name": "r²SCAN, by Fröhlich's model and Feynman's solution of it, from the band masses, the Born charges and the vibrations at Γ", "program": "dft", "known_error": "In our tests on six simple semiconductors and halides, the electrons' coupling lay within 20% of the value that follows from measurements in five (listed by Devreese, arXiv:cond-mat/0004497) and was half of it in CuCl (whose measured phonon we took from memory), and holes, edges of d or f bands and compounds of Pb, Bi or Po weren't tested."}, "notes": ["Masses are in electron masses, at the polar phonons' energy from each band edge, and α is the Fröhlich coupling. The model leaves out short-range forces, which can trap a carrier whatever its α.", "Here k is in the reciprocal vectors of the cell that is given.", "The remaining notes are on the crystal's structure and ground state.", "The gap in r²SCAN is typically 20 to 30% too narrow, by our tests."], "structure": {"cell": {"a": 6.486, "b": 6.131, "c": 10.15}, "sites": [["K", "4c", 0.1592, 0.25, 0.4653], ["Na", "8d", 0.0108, 0.0095, 0.769], ["Ga", "4c", 0.169, 0.25, 0.0103], ["O", "4a", 0, 0, 0], ["O", "4c", 0.2799, 0.25, 0.1753], ["O", "4c", 0.3289, 0.25, 0.8623]], "relaxed_in": "r²SCAN", "starting_structure": "a calculated one from the Materials Project"}, "values": {"electron_frohlich_coupling": 3.41, "electron_polaron_binding_meV": 138, "electron_polaron_mass_m_e": 0.83, "hole_frohlich_coupling": 8.97, "hole_polaron_binding_meV": null, "hole_polaron_mass_m_e": null, "mean_longitudinal_polar_phonon_meV": 39}, "ground_state": {"method": "r²SCAN", "program": "dft", "energy_above_hull_meV_per_atom": 0, "magnetic_order": "none"}, "notes_on_the_results": {"notes": ["ε∞ is 2.82 and ε₀ is 13.2, and 1/ε∞ − 1/ε₀, as a mean over directions, is 0.272. The longitudinal polar modes that screen most lie between 11 and 88 meV. One mean stands for them only roughly.", "Electrons, at Γ: the conductivity mass is 0.39, and α uses ⟨√m⟩² = 0.39. Summed over the polar modes, α is 3.41, and with a mean phonon of 39 meV the length √(ħ/2mω) is 15.9 Å. The polaron is bound by 138 meV, and its mass is 0.83.", "Holes, at Γ: the conductivity mass is 3.4, and α uses ⟨√m⟩² = 2.8. Summed over the polar modes, α is 8.97, and with a mean phonon of 39 meV the length √(ħ/2mω) is 6.0 Å. The polaron is bound by 442 meV, and its mass is 260. With the band's anisotropy, the coupling adds to the polaron's mass, to first order, as α = 10.43 would in a round band. By direction and band, the masses run from about 1.1 to 5.9 or more, so one mass stands for them only roughly. The polaron's binding and mass count as no value, since so strongly coupled a carrier may well trap itself and hop, which a large polaron's model doesn't describe. Another valley at the zone-boundary point k = (0.5, 0, 0.5), 0.07 eV further from the gap, is left out.", "Each band within 0.12 eV of an edge is calculated out to 0.4 Å⁻¹ from it, and interpolated smoothly between the calculated directions. The conductivity mass is from the carriers' mean squared speed in those bands, by Boltzmann's weights. Their kT is set to two fifths of the phonons' energy, so that a parabolic band's current would be carried at that energy.", "For the coupling and the range of masses, a band is taken as a parabola in each direction, which understates α and the polaron's mass where it flattens further out. Where it doesn't reach the phonons' energy, the parabola is fitted where it comes nearest to that, and is rough. In the coupling, a split-off band counts by its Boltzmann factor at 300 K, or is left out if it's over 0.04 eV away and flat in some direction. A polaron's mass is the conductivity mass times the factor that Feynman's whole solution gives for the ellipsoid that best fits its band."]}, "run_times": {"this_property": ["r²SCAN DFPT Γ-point phonons, permittivity and Born charges with their ground state (28 atoms, 24 k-points, further k-points of its own for the field's response): 2.5 min on 16 vCPUs (Intel Xeon).", "r²SCAN single point with band energies, 4 runs (28 atoms, 24 k-points): from 6 s (bands at 21 k-points) to 12 s (bands at 56 k-points) on 16 vCPUs (AMD EPYC), summing to 34 s.", "Together these used 49 vCPU-minutes."]}}